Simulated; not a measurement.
{"formula": "LaSbS2Br2", "space_group": "P2_1/c", "property": "point defect", "of": {"defect": "F on S's site", "site": ["S", "4e", 0.1644, 0.0703, 0.8121]}, "method": {"name": "r²SCAN+rVV10 supercell at one k-point, searched from several starting structures in PBEsol, corrected for its size, and set against HSE06's band edges", "program": "VASP 6.6.1, with our DFT code for the band edges and the permittivity, our DFT code for the search for higher spins, and pydefect 0.10.1 for the correction"}, "notes": ["Charges from +1 to −1 were calculated, in a supercell of 96 atoms whose images lie 12.7 Å apart. There, at one mean-value k-point, away from Γ, VASP relaxed 14 defect structures with PBEsol, and then, with r²SCAN+rVV10, the best at each charge that the defect held. A relaxation stops, often at its first step in the second functional, once it is predicted to gain under 4 meV more in the first or 8 meV in the second, and that gain is counted. One that runs out of steps may have up to 50 meV left. The size correction (after Kumagai and Oba) uses a static permittivity of 9.7 to 13.4 by axis. Of three sites it is on the one that is lowest at a charge of +1, by 0.17 and 0.57 eV in PBEsol. Its other charges were started only there, and on another site its levels may differ. Of the four sites that S has, only three were calculated.", "The remaining notes are on the crystal's structure and ground state.", "The gap in r²SCAN+rVV10 is typically 20 to 30% too narrow, by our tests."], "caution": "Some of these results are doubtful; see the notes after them.", "structure": {"cell": {"a": 8.796, "b": 9.226, "c": 17.235, "beta": 104.43}, "sites": [["La", "4e", 0.1125, 0.1307, 0.2354], ["La", "4e", 0.3775, 0.6239, 0.256], ["Sb", "4e", 0.2277, 0.6584, 0.9462], ["Sb", "4e", 0.2328, 0.0464, 0.9569], ["S", "4e", 0.0287, 0.6498, 0.4492], ["S", "4e", 0.1613, 0.6699, 0.8017], ["S", "4e", 0.1644, 0.0703, 0.8121], ["S", "4e", 0.4262, 0.6481, 0.4483], ["Br", "4e", 0.0532, 0.617, 0.1261], ["Br", "4e", 0.3375, 0.5668, 0.6573], ["Br", "4e", 0.3419, 0.1801, 0.6647], ["Br", "4e", 0.4223, 0.1208, 0.3685]], "relaxed_in": "r²SCAN+rVV10", "starting_structure": "a measured one from the Crystallography Open Database"}, "values": {"host_band_gap_eV": 2.99, "stable_charges": [1, 0], "further_charges_may_be_stable": true, "transition_levels": [{"charges": "+1/0", "above_valence_band_eV": 1.59, "below_conduction_band_eV": 1.4}], "formation_energy_with_fermi_level_at_valence_band_top_eV": {"+1": -0.32, "0": 1.27}, "formation_energy_with_fermi_level_in_mid_gap_eV": 1.18, "growth_for_these_energies": {"favours_the_defect": "most", "chemical_potentials_from_elements_at_0_K_eV": {"F": -4.15, "S": -0.53}, "in_equilibrium_with": ["elemental Sb", "solid LaBr₃ from the Materials Project", "solid Sb₂S₃ from the Materials Project", "solid LaBrF₂ from our own calculations"]}, "unpaired_electrons": {"+1": 0, "0": 1}, "capture_of_a_carrier": {"charge_before": 0, "captures": "hole", "zero_phonon_line_eV": 1.59, "relaxation_energy_eV": 0.66, "mean_phonon_energy_meV": 20, "huang_rhys_factor": 33.4, "classical_barrier_to_nonradiative_capture_eV": 0.32, "emission_peak_if_radiative_eV": 0.93, "emission_width_at_300_K_eV": 0.45}}, "ground_state": {"method": "r²SCAN+rVV10", "program": "our DFT code", "energy_above_hull_meV_per_atom": 0, "magnetic_order": "none"}, "notes_on_the_results": {"notes": ["Aligned by the mean electrostatic potential, HSE06's valence-band top lies 0.31 eV below r²SCAN+rVV10's, and its conduction-band bottom 0.23 eV above r²SCAN+rVV10's, whose gap is 2.46 eV with the supercell's settings. These values leave out spin–orbit coupling, which narrows the ground state's gap by 0.07 eV. Unless it is said below, a deep level stays put while those edges move, so its depth changes by that edge's shift.", "At a charge of +1, it has 2 La at 2.39 to 2.49 Å and 1 Sb at 2.85 Å, where S had 1 Sb at 2.43 Å and 3 La at 2.93 to 3.04 Å (of which 1 La is now 3.91 Å away), and lies 0.7 Å off the site. At a charge of 0, with one unpaired electron and 72% of the atoms' spin on one Sb, it has 2 La at 2.31 to 2.40 Å, where S had 1 Sb at 2.43 Å and 3 La at 2.93 to 3.04 Å (of which 1 La is now 3.87 Å away and 1 Sb is now 3.04 Å away), and lies 0.9 Å off the site. At a charge of −1, with two unpaired electrons and 68% of the atoms' spin on two Sb, it has 2 La at 2.32 to 2.40 Å, where S had 1 Sb at 2.43 Å and 3 La at 2.93 to 3.04 Å (of which 1 La is now 3.84 Å away and 1 Sb is now 3.10 Å away), and lies 0.8 Å off the site.", "Where a closed shell's last filled and first empty orbitals lay close in energy and were at least partly localised, our DFT code relaxed it in r²SCAN+rVV10 both without spin and as a triplet. For the charge of −1, where they lay 0.40 eV apart, the triplet was then relaxed in VASP too, and there it lies 0.13 eV lower than the closed shell, and so takes its place. So the spin at −1 is unsure in r²SCAN+rVV10. No state with opposed spins and no net moment was sought.", "At a charge of 0 the defect can capture a hole from the valence-band top, which frees 1.59 eV. The atoms then move, by 9.4 amu^½ Å in mass-weighted distance, and give 0.66 eV to phonons, so the emission peaks at 0.93 eV. Of that relaxation, 0.13 eV is the correction for the cell's size, mostly for the ions' polarisation beyond it. The motion and its forces are only those within the cell. By the forces that set off that motion, the phonons' mean energy is 20 meV, and so the Huang–Rhys factor is 33. That makes the band 0.27 eV wide at half its height in the cold, and 0.45 eV at 300 K. The two states' parabolas cross 0.32 eV up, which is the classical barrier to capture without light. Any error in HSE06's gap passes into these energies. Stiff modes rule the phonons' mean energy, so the Huang–Rhys factor is a lower bound. The hole is taken from its band's edge, though by this method it first traps itself in this crystal, by perhaps 0.19 eV, which would lower the zero-phonon line by as much. In our tests in GaN, this method's emission peaks were 0.15 to 0.9 eV too low.", "At a charge of −1, but for the move of the conduction-band bottom to HSE06's, electrons are bound hardly more deeply than in the perfect crystal, if at all, and may lie on the host. So that charge isn't counted. Whether a charge more negative than 0 is stable isn't known, since that turns on an energy that this method can't give.", "These numbers aren't settled, and are only for information. With the Fermi level at the valence-band top, the formation energy came out at 3.75 eV at a charge of −1. Counted from the valence-band top, the runs put the level (0/−1) at 2.48 eV.", "Br₂ and F₂ are taken as no richer than at 1000 K and 1 bar, and all else is at 0 K. With the Fermi level less than 0.32 eV above the valence-band top its energy is below zero, so it would form until it had pushed the Fermi level back.", "Each charge's spin was chosen at a k-point that splits degenerate levels, and in PBEsol unless another came close there or a triplet was run as above, so a higher one may be the true one. Only the nearest neighbours are listed, so longer bonds may be left out. HSE06 often makes so wide a gap too narrow, by a few tenths of an eV or, in the widest, by over 2 eV, so levels may lie further from one edge or both than is given, and one just inside the true gap may be missed. The edges' error also passes into the formation energies of charged states, and of those with a shallow or localised carrier."], "on_the_method": {"known_error": "Twenty donors' levels were 0.15 eV from measured ones on average, but the seven deeper than 0.1 eV were 0.4 off and the worst 1.4; formation energies were 0.5 eV off for Schottky and Frenkel pairs, nearly all in halides, and a like calculation of neutral oxygen vacancies was 0.8 eV off."}}, "run_times": {"this_property": ["Our DFT code, r²SCAN single point, 2 runs (48 atoms): 24 s (36 k-points) and 37 s (12 k-points) on 16 vCPUs.", "Our DFT code, r²SCAN single point with band energies, 2 runs (48 atoms, 12 k-points): 36 s (bands at 38 k-points) and 37 s (bands at 37 k-points) on 16 vCPUs (AMD EPYC).", "Our DFT code, HSE06 single point with band energies (48 atoms, 4 k-points, bands at 3 k-points): 15 min on 32 vCPUs (Intel Xeon).", "Our DFT code, r²SCAN single point with band energies (48 atoms, 16 k-points, bands at 4 k-points): 39 s on 16 vCPUs (Intel Xeon).", "Our DFT code, r²SCAN DFPT Γ-point phonons, permittivity and Born charges with their ground state (48 atoms, 12 k-points, further k-points of its own for the field's response): 15 min on 16 vCPUs (Intel Xeon).", "pydefect, finite-size charge corrections, 16 runs: 2 to 3 s each on 4 vCPUs (AMD EPYC), summing to 44 s.", "Our DFT code, r²SCAN+rVV10 relaxation of a supercell's atoms, to compare its spins (96 atoms, 1 k-point, 3 steps): 6.2 min on 4 vCPUs (Intel Xeon).", "Our DFT code, r²SCAN+rVV10 relaxation of a supercell's atoms, to compare its spins (96 atoms, 1 k-point, spin-polarised, 9 steps): 11 min on 16 vCPUs (Intel Xeon).", "Its runs, timed or not, include those on the perfect crystal, and any on an element, but not those behind its hull of competing phases."]}}